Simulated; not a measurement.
{"formula": "Sc3Zr3FeSb2", "space_group": "P-62m", "property": "magnetic ground state among collinear orders", "method": {"name": "r²SCAN", "program": "dft", "known_error": "On metals of V to Ni other than oxides and halides in our tests, it told rightly whether a magnet has a net moment or is an antiferromagnet in 82 of 96, made strong magnets' net moments 14% too large on average, and gave moments to 13 of 22 that have no magnetic order. Its competing phases and elements may have used any of our builds. Put on one zero, their energies agreed within 0.13 meV per atom in nine of ten, but about one magnetic run in fifty ended in another state."}, "notes": ["The moments are spins alone, and a site's is that within a sphere whose radius is about 0.4 of its atom's shortest bond.", "The values with spin–orbit coupling rest on a further run, with no atom moved and the spins started along c. All the others leave it out.", "The polarisation is averaged over about 0.1 eV.", "Moments that are too large can reverse the polarisation's sign, as they do in iron.", "r²SCAN puts the magnetic metals Cr, Fe and Co too low in energy beside many of their compounds, so one that has been made can seem unstable, most of all where that element is among its competing phases.", "In our tests r²SCAN made most magnetic metals' net moments too large, a few by over half. A weak moment can be several times too large, and even a large one may not be real."], "caution": "Some of these results are doubtful; see the notes after them.", "values": {"magnetic_order": "ferromagnetic", "kind_of_order_is_decided_in_this_method": true, "net_moment_μB_per_formula_unit": 1.29, "magnetisation_T": 0.078, "site_moments_μB": {"Sc": -0.17, "Fe": 2.42}, "spin_polarisation_at_fermi_level_percent": 8, "with_spin_orbit": {"sizes_of_spin_moments_μB": {"Sc": 0.17, "Fe": 2.42}, "net_spin_moment_μB_per_formula_unit": 1.3}, "without_it_on_the_same_k_points": {"sizes_of_spin_moments_μB": {"Sc": 0.17, "Fe": 2.42}, "net_spin_moment_μB_per_formula_unit": 1.3}, "list_of_orders": [{"order": "parallel spins", "energy_meV_per_magnetic_atom": 0}, {"order": "spins opposed in none of the Fe–Fe pairs at 3.79 Å and 1/3 at 7.68 Å", "energy_meV_per_magnetic_atom": 28}, {"order": "spins opposed in none of the Fe–Fe pairs at 3.79 Å and 2/3 at 7.68 Å", "energy_meV_per_magnetic_atom": 49}, {"order": "spins opposed in all of the Fe–Fe pairs at 3.79 Å and 2/3 at 7.68 Å", "energy_meV_per_magnetic_atom": 204}]}, "structure": {"cell": {"a": 7.676, "c": 3.788}, "sites": [["Sc", "3f", 0.2422, 0, 0], ["Zr", "3g", 0.6054, 0, 0.5], ["Fe", "1b", 0, 0, 0.5], ["Sb", "2c", "1/3", "2/3", 0]], "relaxed_in": "r²SCAN", "starting_structure": "a calculated one from the Open Quantum Materials Database"}, "ground_state": {"method": "r²SCAN", "program": "dft", "energy_above_hull_meV_per_atom": 73}, "notes_on_the_results": {"notes": ["By their coarse meshes of k-points, the list's energies can be several meV off.", "This is the lowest state found from six collinear starts. The list's distances and energies, per Fe, are from rougher runs with fewer k-points, on the structure relaxed from parallel spins. With the two compared states relaxed and with the full k-points, the best other state of short period (spins opposed in none of the pairs at 3.79 Å and 2/3 at 7.68 Å) lies 42 meV per Fe higher. An order that turns over less often, as with two layers up and two down, or unevenly, as with one spin in four, lies closer to parallel spins, at +28 meV per Fe in the rougher runs, but isn't counted as the best other state. The list leaves out further states, from +216 up."]}}